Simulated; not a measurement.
{"title": "Si₃H₈(g) + H* → SiH₃* + Si₂H₆(g), at a surface Ge atom next to Si on H-covered Si(001)-2×1", "sort": "exchange with a surface group", "process": "epitaxy on Si from the vapour, or its doping, pretreatment or contamination", "equation": "Si₃H₈(g) + H* → SiH₃* + Si₂H₆(g)", "surface": "H-covered Si(001)-2×1: rows of dimers, eight to a cell. Each dangling bond bears H. The site is the two atoms of one dimer (Ge and Si), which each bear H. The step takes place at the first of those two atoms. In the equation, * marks a group on the surface.", "molecules": ["trisilane"], "series": [{"series": "exchange with a surface group, as the reaction changes (crystal: Si; face: (001)-2×1; cover of the other sites: H; at a surface Ge atom next to Si)", "what_changes": "the reaction", "here": "Si₃H₈(g) + H* → SiH₃* + Si₂H₆(g)"}, {"series": "exchange with a surface group, as the site's atoms change (reaction: Si₃H₈(g) + H* → SiH₃* + Si₂H₆(g); crystal: Si; face: (001)-2×1; cover of the other sites: H)", "what_changes": "the site's atoms", "here": "at a surface Ge atom next to Si"}], "method": {"slab": "The slab has 7 atomic layers, and was built at the bulk's r²SCAN+rVV10 lattice constants. Its lowest two layers are held, as is the underside's ending of H. The top's reconstruction and cover were chosen, and weren't tested against others. For this record DFT relaxed all but the 64 held atoms of the slab's 160 (GeSi₁₁₁H₄₈), in a periodic cell of 15.37 by 15.37 Å at 90° (2.36 nm²) that is 27.5 Å high.", "dft": "Plane-wave PAW DFT in our DFT code, with a cutoff of 510 eV (around which the plane waves fade out), the single k-point (0.25, 0.25), Gaussian smearing of 0.02 eV and a dipole correction. Each gas is one molecule in a box, at the same cutoff. Structures were converged on r²SCAN+rVV10's own forces, to 0.03 eV/Å unless a doubt says otherwise, by our optimiser, in which a learned potential only chooses the next point. Each energy is then a single point with a search for lower electronic states, magnetic ones included. The values in HSE06-D3(BJ), rev-vdW-DF2, RPBE and ωB97M-V are such single points on r²SCAN+rVV10's structures, and not those methods' own minima or saddles. RPBE has no dispersion term, so can put a state that dispersion binds, as it does a large adsorbed molecule, far too high.", "search": "Paths were searched with the potential PET-MAD (PET-MAD-S 1.6, learned from r²SCAN without spin), with D3(BJ) added. From 2 choices of reacting atoms it relaxed 144 poses with the bonds half made, tried to climb from 19 of them to saddles, and drove the bonds from 10 other starts, and found 9 paths, repeats included. The choices were of these sorts: the two bonds swap partners; the molecule's Si atom gives one of its own H atoms to the leaving group, and takes the surface's. 4 of the lowest paths were then tried in DFT. The record gives one that runs downhill from the gas if there is one, and otherwise the lowest, preferring those without side reactions. Each saddle has a negative curvature in DFT, and was followed down on both sides. A lower path, or another reaction altogether, may exist. Any barrier between the gas and the path's start wasn't searched for in DFT.", "clusters": "A value “on a cluster” is the slab's in ωB97M-V, plus the named method's less ωB97M-V's on H18GeSi6, which is cut from each structure around the reacting atoms, with H on its 8 cut bonds. A gas is its own cluster. Those runs are our DFT code's, all-electron and scalar-relativistic, with the functionals in x2c-TZVPPall with added diffuse functions, and with no counterpoise correction. CCSD(T) is on restricted Hartree–Fock orbitals, with a frozen core and frozen natural orbitals, in x2c-TZVPPall, and MP2 adds the step to x2c-QZVPPall with diffuse functions, without extrapolating. Whatever the cluster leaves out, such as most of a molecule's binding by dispersion, stays the hybrid's. As a test of the cut, the change from r²SCAN+rVV10 to ωB97M-V in the barrier differs by 0.01 eV between cluster and slab, or 1% of that value.", "zero_point_terms": "They are harmonic, from the vibrations of 17 atoms at and around the reacting bonds, with all the others held. Each is for r²SCAN+rVV10's own states, and needn't suit a method whose value is between others.", "warnings": "The optimiser's points go through the program's interface for dynamics, which can warn of a trajectory's energy whenever the search jumps to an unrelated structure. A real change of electronic state at a given structure shows against its single point, and is then listed as a doubt."}, "known_errors": ["This sort of step hasn't been checked against measurements. Where 17 of our saddles' energies from the gas were set against experiments, mostly for small molecules on silicon and metals, r²SCAN+rVV10 was off by 0.38 eV on average (70% of their mean size), and too low in 16. On the same structures the error was 0.30 eV (55%) in rev-vdW-DF2, 0.28 eV (51%) in RPBE.", "In 94 random steps of this kind, a second search with two to four times the tries found a path more than 0.1 eV lower, or one with no barrier, in 6, where barriers averaged 1.0 eV. Six slower ones hadn't ended, and neither search can find a mechanism that wasn't among its routes.", "On our structures, mostly of non-metals, VASP's single points repeated 133 of r²SCAN+rVV10's barriers to 0.008 eV on average (1% of their mean size), and 159 reaction energies to 0.012 eV (1%). A finer k-mesh moved such values by under 0.01 eV on average (under 1%), and by 0.17 eV at most.", "Energies are electronic ones, extrapolated to no smearing, with no zero-point, thermal or entropy terms and no spin–orbit coupling. They hold for this slab and coverage, and the slab's size wasn't varied for this case."], "reacting_bonds": {"site_and_mechanism": "the molecule's Si atom gives one of its own H atoms to the leaving group, and takes the surface's", "bonds_to_form": ["Si162–Ge11", "Si162–H159", "H163–Si161"], "bonds_to_break": ["Si162–Si161", "Si162–H163", "Ge11–H159"]}, "outcome": "One saddle was found on the path.", "values": [{"quantity": "barrier", "definition": "The energy of the saddle less that of the path's start.", "eV": {"r²SCAN+rVV10": 1.78, "CCSD(T) on a cluster": 1.93, "HSE06-D3(BJ)": 1.75, "rev-vdW-DF2": 1.61, "RPBE": 1.75, "ωB97M-V": 1.84}, "agreement": "The slab's 4 methods with dispersion span 0.23 eV, or 13% of r²SCAN+rVV10's value.", "zero_point_term_to_add_eV": {"r²SCAN+rVV10": -0.06}}, {"quantity": "saddle's energy from the gas", "definition": "The energy of the saddle less that of the reactants apart. It's negative where the saddle lies below the gas's level.", "eV": {"r²SCAN+rVV10": 1.37, "CCSD(T) on a cluster": 1.35, "HSE06-D3(BJ)": 1.12, "rev-vdW-DF2": 1.18, "RPBE": 2.12, "ωB97M-V": 1.27}, "agreement": "The slab's 4 methods with dispersion agree on the sign, and span 0.25 eV, or 18% of r²SCAN+rVV10's value. RPBE, without dispersion, has the same sign as r²SCAN+rVV10.", "zero_point_term_to_add_eV": {"r²SCAN+rVV10": -0.03}}, {"quantity": "reverse barrier", "definition": "The energy of the saddle less that of the path's end.", "eV": {"r²SCAN+rVV10": 2.03, "CCSD(T) on a cluster": 2.23, "HSE06-D3(BJ)": 2.04, "rev-vdW-DF2": 1.88, "RPBE": 1.88, "ωB97M-V": 2.14}, "agreement": "The slab's 4 methods with dispersion span 0.26 eV, or 13% of r²SCAN+rVV10's value.", "zero_point_term_to_add_eV": {"r²SCAN+rVV10": -0.08}}, {"quantity": "largest rise", "definition": "Each method's own largest rise from one state to a later one, between the reactants and the products, among the states that it calculated. In r²SCAN+rVV10 it's from the path's start to the saddle.", "eV": {"r²SCAN+rVV10": 1.78, "CCSD(T) on a cluster": 1.93, "HSE06-D3(BJ)": 1.75, "rev-vdW-DF2": 1.61, "RPBE": 2.12, "ωB97M-V": 1.84}, "agreement": "The slab's 4 methods with dispersion span 0.23 eV, or 13% of r²SCAN+rVV10's value.", "zero_point_term_to_add_eV": {"r²SCAN+rVV10": -0.06}}, {"quantity": "adsorption energy", "definition": "The energy of the path's start less that of the reactants apart. It's negative where the gas binds, before it reacts. Only places near the reacting sites were searched.", "eV": {"r²SCAN+rVV10": -0.41, "CCSD(T) on a cluster": -0.58, "HSE06-D3(BJ)": -0.63, "rev-vdW-DF2": -0.44, "RPBE": 0.37, "ωB97M-V": -0.58}, "agreement": "The slab's 4 methods with dispersion agree on the sign, and span 0.22 eV, or 54% of r²SCAN+rVV10's value. RPBE, without dispersion, has the opposite sign to r²SCAN+rVV10.", "zero_point_term_to_add_eV": {"r²SCAN+rVV10": 0.04}}, {"quantity": "reaction energy", "definition": "The energy of the products apart less that of the reactants apart. It's negative where the step releases energy. The surface after was relaxed from this path's end, and may not be in its lowest form.", "eV": {"r²SCAN+rVV10": -0.35, "CCSD(T) on a cluster": -0.42, "HSE06-D3(BJ)": -0.43, "rev-vdW-DF2": -0.38, "RPBE": -0.19, "ωB97M-V": -0.42}, "agreement": "The slab's 4 methods with dispersion agree on the sign, and span 0.08 eV, or 23% of r²SCAN+rVV10's value. RPBE, without dispersion, has the same sign as r²SCAN+rVV10.", "zero_point_term_to_add_eV": {"r²SCAN+rVV10": 0.0}}, {"quantity": "reaction energy before anything leaves", "definition": "The energy of the path's end less that of the reactants apart.", "eV": {"r²SCAN+rVV10": -0.66, "CCSD(T) on a cluster": -0.87, "HSE06-D3(BJ)": -0.92, "rev-vdW-DF2": -0.7, "RPBE": 0.24, "ωB97M-V": -0.88}, "agreement": "The slab's 4 methods with dispersion agree on the sign, and span 0.26 eV, or 39% of r²SCAN+rVV10's value. RPBE, without dispersion, has the opposite sign to r²SCAN+rVV10.", "zero_point_term_to_add_eV": {"r²SCAN+rVV10": 0.05}}, {"quantity": "desorption energy of what leaves", "definition": "The energy of the products apart less that of the path's end. It includes the surface's relaxation afterwards, and no barrier to it was searched for.", "eV": {"r²SCAN+rVV10": 0.31, "CCSD(T) on a cluster": 0.45, "HSE06-D3(BJ)": 0.49, "rev-vdW-DF2": 0.32, "RPBE": -0.43, "ωB97M-V": 0.46}, "agreement": "The slab's 4 methods with dispersion agree on the sign, and span 0.18 eV, or 58% of r²SCAN+rVV10's value. RPBE, without dispersion, has the opposite sign to r²SCAN+rVV10.", "zero_point_term_to_add_eV": {"r²SCAN+rVV10": -0.05}}], "rate_constants": {"about": "log₁₀ of rates in s⁻¹ over one saddle at one site, by harmonic transition-state theory. Each takes its method's energies, and r²SCAN+rVV10's quantum vibrations of the atoms that the zero-point terms cover, with those under 50 cm⁻¹ raised to that. The spread is that of the methods with dispersion. It isn't the whole error, since tunnelling, other paths, anharmonic motion and the other atoms' entropy are left out. None is given where a barrier is too low for the theory, or from a molecule that the method binds by under 3kT. They haven't been checked against measurements, and aren't rates of growth or etching.", "tables": [{"of": "From the gas over the saddle. It's for a free site and an ideal gas at 1 Torr, and holds while adsorbed molecules mostly desorb again. None is given where they would mostly fill the site.", "rates": [{"celsius": 400, "log10_per_second": {"r²SCAN+rVV10": -9.5, "CCSD(T) on a cluster": -9.4, "HSE06-D3(BJ)": -7.6, "rev-vdW-DF2": -8.1, "RPBE": -15.2, "ωB97M-V": -8.8}, "spread_in_decades": 1.9}, {"celsius": 600, "log10_per_second": {"r²SCAN+rVV10": -7.0, "CCSD(T) on a cluster": -7.0, "HSE06-D3(BJ)": -5.6, "rev-vdW-DF2": -5.9, "RPBE": -11.4, "ωB97M-V": -6.5}, "spread_in_decades": 1.4}, {"celsius": 800, "log10_per_second": {"r²SCAN+rVV10": -5.5, "CCSD(T) on a cluster": -5.4, "HSE06-D3(BJ)": -4.3, "rev-vdW-DF2": -4.6, "RPBE": -9.0, "ωB97M-V": -5.0}, "spread_in_decades": 1.2}, {"celsius": 1000, "log10_per_second": {"r²SCAN+rVV10": -4.3, "CCSD(T) on a cluster": -4.3, "HSE06-D3(BJ)": -3.3, "rev-vdW-DF2": -3.6, "RPBE": -7.3, "ωB97M-V": -3.9}, "spread_in_decades": 1.0}]}, {"of": "From the path's start over the saddle. The molecule can desorb instead, so this doesn't rank gases by how readily they react.", "rates": [{"celsius": 400, "log10_per_second": {"r²SCAN+rVV10": -0.3, "CCSD(T) on a cluster": -1.5, "HSE06-D3(BJ)": -0.1, "rev-vdW-DF2": 0.9, "RPBE": null, "ωB97M-V": -0.8}, "spread_in_decades": 2.4}, {"celsius": 600, "log10_per_second": {"r²SCAN+rVV10": 2.6, "CCSD(T) on a cluster": 1.7, "HSE06-D3(BJ)": 2.8, "rev-vdW-DF2": 3.6, "RPBE": null, "ωB97M-V": 2.2}, "spread_in_decades": 1.9}, {"celsius": 800, "log10_per_second": {"r²SCAN+rVV10": 4.5, "CCSD(T) on a cluster": 3.8, "HSE06-D3(BJ)": 4.6, "rev-vdW-DF2": 5.3, "RPBE": null, "ωB97M-V": 4.2}, "spread_in_decades": 1.5}, {"celsius": 1000, "log10_per_second": {"r²SCAN+rVV10": 5.8, "CCSD(T) on a cluster": 5.2, "HSE06-D3(BJ)": 5.9, "rev-vdW-DF2": 6.4, "RPBE": null, "ωB97M-V": 5.5}, "spread_in_decades": 1.2}]}, {"of": "Backwards from the path's end over the saddle. The molecule can desorb instead, so this doesn't rank gases by how readily they react.", "rates": [{"celsius": 400, "log10_per_second": {"r²SCAN+rVV10": -2.5, "CCSD(T) on a cluster": -4.0, "HSE06-D3(BJ)": -2.6, "rev-vdW-DF2": -1.3, "RPBE": null, "ωB97M-V": -3.3}, "spread_in_decades": 2.7}, {"celsius": 600, "log10_per_second": {"r²SCAN+rVV10": 0.9, "CCSD(T) on a cluster": -0.3, "HSE06-D3(BJ)": 0.8, "rev-vdW-DF2": 1.8, "RPBE": null, "ωB97M-V": 0.2}, "spread_in_decades": 2.1}, {"celsius": 800, "log10_per_second": {"r²SCAN+rVV10": null, "CCSD(T) on a cluster": 2.1, "HSE06-D3(BJ)": 2.9, "rev-vdW-DF2": null, "RPBE": null, "ωB97M-V": 2.5}}, {"celsius": 1000, "log10_per_second": {"r²SCAN+rVV10": null, "CCSD(T) on a cluster": 3.7, "HSE06-D3(BJ)": 4.4, "rev-vdW-DF2": null, "RPBE": null, "ωB97M-V": 4.0}}]}]}, "states": {"about": "All of these are r²SCAN+rVV10's, unless a key names another method. An atom's number is its place in the cell, and a bonded neighbour is any atom within about 1.3 times the sum of the covalent radii, which at a saddle can be a mere contact. Energies count from the surface before the step, with any arriving gas far away. An imaginary wavenumber is from DFT's curvature along a direction that the optimiser's model gave, so its size is a lower limit. Stiff vibrations are the harmonic ones above 1300 cm⁻¹, of the atoms around the reacting bonds alone. Bader's charges are left out where their basins were doubtful, and on a slab with covalent bonds between like atoms, where their signs can mislead. Löwdin's are on another scale, and are too positive by the electrons that their orbitals miss, as their mean shows. A slab's gap and edges are those of the whole thin slab at its k-points, surface states and underside included, so they aren't the material's own. Those points omit Γ, so they can overstate even the slab's gap, and serve only to compare states. Where a molecule has no bound empty level, its LUMO is a state of its box. The dipole is the whole cell's, and is positive where its positive end is on top.", "in_order": [{"state": "the surface before the step", "is": "a minimum", "lengths_Å": {"Ge11–H159": 1.54}, "stiff_vibrations_per_cm": [2064, 2160], "bonded_neighbours_Å": {"Ge11": "H159 1.54, Si23 2.39, Si27 2.39, Si12 2.45", "H159": "Ge11 1.54"}, "loewdin_charges_e": {"Ge11": 0.03, "H159": -0.01, "mean of all atoms": 0.04}, "gap_eV": {"r²SCAN+rVV10": 1.98, "HSE06-D3(BJ)": 2.44}, "band_edges_from_the_vacuum_eV": {"r²SCAN+rVV10": {"highest_filled": -5.37, "lowest_empty": -3.39}, "HSE06-D3(BJ)": {"highest_filled": -5.62, "lowest_empty": -3.18}}, "dipole_e_Å": 0.21}, {"state": "the arriving gas", "is": "a molecule of Si₃H₈", "lengths_Å": {"H163–Si161": 3.19, "Si162–Si161": 2.34, "Si162–H163": 1.48}, "stiff_vibrations_per_cm": [2191, 2198, 2209, 2213, 2217, 2218, 2220, 2222], "bonded_neighbours_Å": {"Si161": "H171 1.49, H170 1.49, Si162 2.34, Si166 2.34", "Si162": "H163 1.48, H165 1.49, H164 1.49, Si161 2.34", "H163": "Si162 1.48"}, "loewdin_charges_e": {"Si161": 0.24, "Si162": 0.4, "H163": -0.06, "mean of all atoms": 0.05}, "homo_lumo_gap_eV": {"r²SCAN+rVV10": 6.35, "HSE06-D3(BJ)": 6.88}}, {"state": "the path's start", "is": "a minimum", "energy_eV": -0.41, "lengths_Å": {"Si162–Ge11": 4.29, "Si162–H159": 3.13, "H163–Si161": 3.2, "Si162–Si161": 2.34, "Si162–H163": 1.49, "Ge11–H159": 1.53}, "bonded_neighbours_Å": {"Ge11": "H159 1.53, Si27 2.39, Si23 2.39, Si12 2.45", "H159": "Ge11 1.53", "Si161": "H171 1.49, H170 1.49, Si166 2.34, Si162 2.34", "Si162": "H164 1.49, H163 1.49, H165 1.49, Si161 2.34", "H163": "Si162 1.49"}, "loewdin_charges_e": {"Ge11": 0.03, "H159": -0.02, "Si161": 0.23, "Si162": 0.38, "H163": -0.06, "mean of all atoms": 0.04}, "gap_eV": {"r²SCAN+rVV10": 1.98, "HSE06-D3(BJ)": 2.43}, "dipole_e_Å": 0.22}, {"state": "the saddle", "is": "a saddle", "energy_eV": 1.37, "lengths_Å": {"Si162–Ge11": 3.42, "Si162–H159": 2.05, "H163–Si161": 1.59, "Si162–Si161": 2.94, "Si162–H163": 1.71, "Ge11–H159": 1.59}, "angles_deg": {"Si161–Si162–Ge11": 148, "H163–Si162–Ge11": 163, "H159–Ge11–Si162": 23, "Si161–Si162–H159": 158, "H163–Si162–H159": 176, "Ge11–H159–Si162": 139, "Si162–Si161–H163": 28, "Si162–H163–Si161": 126}, "imaginary_wavenumber_per_cm": 68, "bonded_neighbours_Å": {"Ge11": "H159 1.59, Si23 2.39, Si27 2.40, Si12 2.45", "H159": "Ge11 1.59", "Si161": "H170 1.48, H171 1.49, H163 1.59, Si166 2.34", "Si162": "H165 1.52, H164 1.52, H163 1.71", "H163": "Si161 1.59, Si162 1.71"}, "loewdin_charges_e": {"Ge11": 0.06, "H159": -0.04, "Si161": 0.47, "Si162": 0.12, "H163": -0.06, "mean of all atoms": 0.04}, "gap_eV": {"r²SCAN+rVV10": 1.95, "HSE06-D3(BJ)": 2.41}, "dipole_e_Å": 0.22}, {"state": "the path's end", "is": "a minimum", "energy_eV": -0.66, "lengths_Å": {"Si162–Ge11": 2.37, "Si162–H159": 1.49, "H163–Si161": 1.49, "Si162–Si161": 4.0, "Si162–H163": 3.24, "Ge11–H159": 3.14}, "bonded_neighbours_Å": {"Ge11": "Si162 2.37, Si27 2.40, Si23 2.40, Si12 2.45", "H159": "Si162 1.49", "Si161": "H171 1.48, H170 1.49, H163 1.49, Si166 2.35", "Si162": "H164 1.48, H165 1.48, H159 1.49, Ge11 2.37", "H163": "Si161 1.49"}, "loewdin_charges_e": {"Ge11": -0.1, "H159": -0.07, "Si161": 0.37, "Si162": 0.43, "H163": -0.1, "mean of all atoms": 0.04}, "gap_eV": {"r²SCAN+rVV10": 1.98, "HSE06-D3(BJ)": 2.43}, "dipole_e_Å": 0.21}, {"state": "the surface after the step", "is": "a minimum", "lengths_Å": {"Si162–Ge11": 2.37, "Si162–H159": 1.49, "Ge11–H159": 3.19}, "stiff_vibrations_per_cm": [2152, 2204, 2217, 2220], "bonded_neighbours_Å": {"Ge11": "Si162 2.37, Si27 2.40, Si23 2.40, Si12 2.45", "H159": "Si162 1.49", "Si162": "H164 1.48, H165 1.48, H159 1.49, Ge11 2.37"}, "loewdin_charges_e": {"Ge11": -0.1, "H159": -0.07, "Si162": 0.44, "mean of all atoms": 0.04}, "gap_eV": {"r²SCAN+rVV10": 1.98, "HSE06-D3(BJ)": 2.44}, "band_edges_from_the_vacuum_eV": {"r²SCAN+rVV10": {"highest_filled": -5.36, "lowest_empty": -3.38}, "HSE06-D3(BJ)": {"highest_filled": -5.61, "lowest_empty": -3.18}}, "dipole_e_Å": 0.22}, {"state": "the leaving gas", "is": "a molecule of Si₂H₆", "lengths_Å": {"H163–Si161": 1.48}, "stiff_vibrations_per_cm": [2208, 2216, 2216, 2217, 2226, 2226], "bonded_neighbours_Å": {"Si161": "H163 1.48, H170 1.48, H171 1.48, Si166 2.33", "H163": "Si161 1.48"}, "loewdin_charges_e": {"Si161": 0.4, "H163": -0.07, "mean of all atoms": 0.05}, "homo_lumo_gap_eV": {"r²SCAN+rVV10": 7.19, "HSE06-D3(BJ)": 7.48}}]}, "structures": {"about": "Positions in Å of the reacting groups and the atoms that hold them, with the vacuum along +z. The slab is periodic in its plane, so two bonded atoms may be printed a cell apart. The minima and saddles are r²SCAN+rVV10's.", "the path's start": "Ge11 8.41 7.70 15.02; Si12 10.85 7.69 14.99; Si23 7.79 5.75 13.78; Si27 7.80 9.63 13.76; H159 7.86 7.73 16.46; Si161 5.12 3.80 18.96; Si162 5.98 5.73 17.96; H163 5.35 6.96 18.50; H164 7.44 5.79 18.22; H165 5.77 5.71 16.48; Si166 6.01 1.90 17.93; H167 5.41 0.65 18.46; H168 5.79 1.94 16.46; H169 7.47 1.87 18.18; H170 5.53 3.80 20.39; H171 3.63 3.79 18.91", "the saddle": "Ge11 8.41 7.67 15.00; Si12 10.86 7.68 15.00; Si23 7.80 5.73 13.75; Si27 7.78 9.63 13.77; H159 7.72 7.66 16.44; Si161 5.00 4.44 18.91; Si162 6.26 6.65 17.46; H163 4.98 5.91 18.30; H164 7.26 5.68 18.07; H165 5.94 5.80 16.24; Si166 5.90 2.52 17.94; H167 5.17 1.36 18.51; H168 5.76 2.48 16.46; H169 7.33 2.41 18.31; H170 5.60 4.68 20.25; H171 3.53 4.30 19.08", "the path's end": "Ge11 8.40 7.70 15.05; Si12 10.85 7.69 14.97; Si23 7.79 5.75 13.79; Si27 7.80 9.63 13.76; H159 8.52 9.15 17.83; Si161 5.54 4.72 18.04; Si162 7.83 7.93 17.33; H163 5.81 5.46 16.77; H164 8.32 6.76 18.10; H165 6.36 8.09 17.54; Si166 5.73 2.41 17.71; H167 4.60 1.70 18.37; H168 5.72 2.06 16.27; H169 7.01 1.91 18.29; H170 6.51 5.17 19.06; H171 4.18 5.09 18.51"}, "run_times": ["relaxations with the learned potential PET-MAD and D3(BJ) (160 atoms): 20 s on 8 vCPUs (Intel Xeon).", "search for the step's paths with the learned potential PET-MAD and D3(BJ) (171 atoms): 4,857 s on 16 vCPUs (AMD EPYC).", "r²SCAN+rVV10 relaxation in our DFT code, with the learned potential PET-MAD choosing the steps, 5 runs (160 to 171 atoms): 52 to 152 s each on 16 vCPUs (AMD EPYC, Intel Xeon).", "r²SCAN+rVV10 single point in our DFT code, with a search for lower electronic states, 8 runs (160 to 171 atoms): 114 to 193 s each on 16 vCPUs (AMD EPYC).", "r²SCAN+rVV10 relaxation of a molecule in our DFT code, with the learned potential PET-MAD choosing the steps, 2 runs (8 to 11 atoms): 22 to 27 s each on 8 vCPUs (AMD EPYC).", "r²SCAN+rVV10 single point of a molecule in our DFT code, with a search for lower electronic states, 2 runs (8 to 11 atoms): 31 to 35 s each on 8 vCPUs (AMD EPYC).", "r²SCAN+rVV10 search for saddles and their ends in our DFT code, with the learned potential PET-MAD choosing the steps (171 atoms): 1,527 s on 16 vCPUs (AMD EPYC).", "rev-vdW-DF2 single point of a molecule in our DFT code, with a search for lower electronic states, 2 runs (8 to 11 atoms): 13 to 23 s each on 8 vCPUs (AMD EPYC).", "RPBE single point of a molecule in our DFT code, with a search for lower electronic states, 2 runs (8 to 11 atoms): 8 to 16 s each on 8 vCPUs (AMD EPYC).", "HSE06-D3(BJ) single point of a molecule in our DFT code, with a search for lower electronic states, 2 runs (8 to 11 atoms): 28 to 29 s each on 8 vCPUs (AMD EPYC).", "ωB97M-V single point of a molecule in our DFT code, with a search for lower electronic states, 2 runs (8 to 11 atoms): 118 to 126 s each on 8 vCPUs (AMD EPYC, Intel Xeon).", "rev-vdW-DF2 single point in our DFT code, with a search for lower electronic states (160 atoms): 94 s on 16 vCPUs (AMD EPYC).", "RPBE single point in our DFT code, with a search for lower electronic states (160 atoms): 91 s on 16 vCPUs (AMD EPYC).", "HSE06-D3(BJ) single point in our DFT code, with a search for lower electronic states (160 atoms): 21 s on one H200.", "ωB97M-V single point in our DFT code, with a search for lower electronic states (160 atoms): 73 s on one H200.", "rev-vdW-DF2 single points on 4 structures in our DFT code, with a search for lower electronic states (171 atoms): 414 s on 16 vCPUs (AMD EPYC).", "RPBE single points on 4 structures in our DFT code, with a search for lower electronic states (171 atoms): 337 s on 16 vCPUs (AMD EPYC).", "HSE06-D3(BJ) single points on 4 structures in our DFT code, with a search for lower electronic states (171 atoms): 81 s on one H200.", "ωB97M-V single points on 4 structures in our DFT code, with a search for lower electronic states (171 atoms): 282 s on one H200.", "r²SCAN+rVV10 force constants by finite differences in our DFT code, 5 runs (160 to 171 atoms): 641 to 1,567 s each on 16 vCPUs (AMD EPYC, Intel Xeon).", "r²SCAN+rVV10 force constants by finite differences in our DFT code, 2 runs (8 to 11 atoms): 177 to 328 s each on 8 vCPUs (AMD EPYC).", "single points of a molecule or a capped cluster in HSE06-D3(BJ), ωB97M-V, r²SCAN+rVV10, in a triple-zeta basis, in our DFT code, 7 runs (8 to 25 atoms): 5 to 27 s each on 8 vCPUs (AMD EPYC, Intel Xeon).", "CCSD(T) of a molecule or a capped cluster in a triple-zeta basis, with MP2 in a quadruple-zeta one, in our DFT code, 3 runs (8 to 14 atoms): 9 to 48 s each on 8 vCPUs (AMD EPYC, Intel Xeon).", "CCSD(T) of a molecule or a capped cluster in a triple-zeta basis, with MP2 in a quadruple-zeta one, in our DFT code, 4 runs (17 to 25 atoms): 49 to 224 s each on 16 vCPUs (AMD EPYC)."]}